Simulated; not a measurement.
{"formula": "AgCl", "space_group": "Fm-3m", "property": "relaxed structure and ground state", "method": {"name": "r²SCANh", "program": "dft", "in_general": "The crystal is relaxed with density functional theory in a plane-wave PAW code, using r²SCANh, a hybrid of r²SCAN with a tenth of exact exchange, with spin. DFT starts from a learned potential's guess (PET-MAD or PET-OMat) where that lies near the starting structure, and from the starting structure too where the guess goes far. A few collinear magnetic orders are tried wherever a moment survives, and the relaxation keeps the starting symmetry unless such an order lowers it. All this is at 0 K, for perfectly ordered crystals, without zero-point energy, spin–orbit coupling, a Hubbard U or long-range dispersion forces. Here r²SCAN relaxes each crystal first and searches its magnetic orders. r²SCANh then relaxes it again on a coarser k-mesh, and its energy is corrected to the usual mesh by the change that r²SCAN shows between the two. That leaves an error of about 2 meV per atom in an insulator, and up to 20 in a metal. Where both functionals give a crystal no moments and a gap of over 0.15 eV, and r²SCAN shows that the coarser mesh displaces its structure, that is corrected in the same way."}, "structure": {"cell": {"a": 5.552}, "sites": [["Ag", "4a", 0, 0, 0], ["Cl", "4b", 0.5, 0.5, 0.5]], "relaxed_in": "r²SCANh", "starting_structure": "a measured one from the Crystallography Open Database", "before_relaxation": {"space_group": "Fm-3m", "cell": {"a": 5.546}, "sites": [["Ag", "4a", 0, 0, 0], ["Cl", "4b", 0.5, 0.5, 0.5]]}}, "values": {"volume_Å3_per_atom": 21.4, "density_g_per_cm3": 5.56, "formation_energy_eV_per_atom": -0.689, "band_gap_eV": 2.27, "least_direct_gap_eV": 4.38, "magnetic_order": "none"}, "measured": ["Measured at an unlisted temperature: a = 5.546 Å (Hull and Keen, Physical Review B, 1999; COD 9011666). The relaxed volume is 0.3% larger."], "notes_on_the_results": {"notes": ["Relaxed AgCl: space group Fm-3m, 2 atoms in the primitive cell, 21.40 Å³ per atom, 5.56 g/cm³", "Neighbours: Ag has 6 Cl at 2.78 Å [AgCl₆ octahedron]. Cl has 6 Ag at 2.78 Å. The shortest Ag–Ag distance is 3.93 Å.", "Formation energy: −0.689 eV per atom, from fcc Ag (space group Fm-3m) and Cl₂ molecules.", "Magnetism: no moments.", "r²SCAN had relaxed the crystal to 21.32 Å³ per atom.", "Band gap (r²SCANh): 2.27 eV, indirect, from L to Γ. The least direct gap is 4.38 eV, at a point near k = (0.11, 0.1, 0). On this structure r²SCAN's gap is 1.48 eV, and its least direct gap is 3.55 eV. Here k is in the reciprocal axes of the conventional cell."]}, "run_times": {"this_calculation": ["r²SCAN single point, 4 runs (2 atoms): from 2 s (6×6×6 k-mesh, spin-polarised) to 3 s (1,024 k-points) on 4 vCPUs (Intel Xeon), summing to 9 s.", "r²SCAN relaxation (2 atoms, 6×6×6 k-mesh, 4 steps): 1 s on 4 vCPUs (AMD EPYC 9R45).", "r²SCANh relaxation (2 atoms, 5×5×5 k-mesh, 3 steps): 33 s on 16 vCPUs (Intel Xeon).", "r²SCAN single point with band energies, 6 runs (2 atoms, 6×6×6 k-mesh): from 1 s (bands at 68 k-points) to 5 s (bands at 19 k-points) on 4 vCPUs (Intel Xeon), summing to 12 s.", "r²SCANh single point with band energies (2 atoms, 7×7×7 k-mesh, bands at 2 k-points): 7 s on 16 vCPUs (Intel Xeon).", "Together these used 12 vCPU-minutes."]}}